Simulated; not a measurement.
{"reaction": "[Co(NH₃)₃(H₂O)₃]³⁺ + NH₃ ⇌ [Co(NH₃)₄(H₂O)₂]³⁺ + H₂O", "what": "Binding of NH₃, to give Co(III) with 4 × ammonia, at a net charge of +3", "ligand": {"name": "ammonia", "as_a_neutral_molecule": "NH₃", "SMILES_without_its_movable_protons,_and_with_its_donors_numbered": "[NH3:1]"}, "about": "An equilibrium in water at 25 °C and infinite dilution, of the sort that decides what wet etches, cleans and polishes dissolve and keep in solution. A complex here has one central atom, and is given in its lowest form found, with whatever number of bound waters that has. Ions and ligands are crossed to fill series, so many of these species would really precipitate, polymerise or react further, or form too slowly to be seen, and none of that is considered.", "series": ["Binding of NH₃, to give M(III) with 4 × ammonia, at a net charge of +3", "Binding of L, with a charge of 0, to give Co(III) with 4 × L, at a net charge of +3", "Binding of NH₃, to give Co(III) with n × ammonia, at a net charge of +3"], "method": {"solvent": "There are two models of the water, both inside a continuum. The fuller one gives each solute 12 explicit outer waters, beyond any that are bound to its centre. The other has no outer waters. The continuum has no hydrogen bonds, and hydrates small or highly charged ions too weakly, so without outer waters a reaction that neutralises charge is often too favourable by many powers of ten.", "structures": "The learned potential OrbMol-v2, with a cheap continuum and corrections from DFT, searched the number of bound waters, the donors, the protons' places, the shape and the conformation. The lowest forms were then relaxed in B3LYP-D4 by PySCF, in C-PCM water with SMD's radii, with def2-SVP on H to F, def2-TZVP on heavier atoms (less the main groups' f functions), and diffuse functions on N, chalcogens and halogens. They were ranked by their free energy in ωB97M-V, the main method, less 8 kJ/mol for each bound water, which is our estimate of its gain from outer waters. The lowest was given outer waters, as were any close second and any likely form with one or two more bound waters, which may last only among outer ones. The lowest of those was then taken, by that method and the potential's vibrations, or by DFT's own where those were in doubt. It's used in every method. The model with no outer waters uses the form from which that cluster was begun, which needn't be its own lowest. Except under its clusters, a species is described below as it is with no outer waters.", "outer_waters": "The learned potential searched about 250 arrangements of the outer waters on that form, and B3LYP-D4 relaxed the whole of the likeliest cluster in which the solute keeps its protons and ligands. Its vibrations are from one-sided differences of DFT's forces, less the potential's estimate of their anharmonic error. A solute X has the chemical potential of X(H₂O)₁₂, less that of (H₂O)₁₂ at a twelfth of the liquid's concentration. One minimum so stands for the liquid's many arrangements. Bound waters may come off as it relaxes, which leaves more than 12 outer ones, and those further ones are subtracted at water's own chemical potential. The solute's conformation isn't searched again among the waters, so it may keep an inner hydrogen bond that they would really open. A free ligand, or an ion with only water's ligands, usually has the mean of two or three independent searches. Any CCSD(T) value with outer waters is ωB97M-V's, plus what CCSD(T) changes in the reaction without them, in which each proton is for this counted as H₃O⁺ less H₂O. There is none if a species has another form among the waters.", "free_energies": "All methods share the terms for nuclear motion: a rigid rotor with B3LYP-D4's unscaled harmonic vibrations, from differences of its forces, with Grimme's free-rotor entropy for modes under about 100 cm⁻¹. Small imaginary wavenumbers, which waters' nearly free turns often give, count as real. The terms include the spin's multiplicity and the symmetry number, which for a complex and its clusters is that of its donors on the nearest ideal polyhedron, halved if it's chiral and its ligand isn't. A linear complex has the whole molecule's, if that is larger. Other forms, conformers and orbital degeneracy aren't counted. Solutes are at 1 mol/L, and water is the pure liquid.", "stand_ins": "So it searched again, with a closed-shell element standing in for the centre, for the forms of [Co(NH₃)₃(H₂O)₃]³⁺, and for the forms of [Co(NH₃)₄(H₂O)₂]³⁺. DFT relaxed both results with the real element, and the second was taken if it was clearly lower or a new form.", "energies": "Final energies are single points by PySCF, in the def2-TZVPD basis with density fitting, in SMD's continuum of water at 25 °C, with SMD18's radii for Br and I and at least 2 Å for each metal. Elements past Kr have def2's scalar-relativistic core potentials, and there is no other relativity, no spin–orbit coupling and no counterpoise correction. The second continuum is C-PCM, with 1.2 times the van der Waals radii (1.32 Å for H, and at least 2.4 Å for metals) and no surface tensions. The values in a vacuum are on the same structures. There most ions with two or more negative charges don't bind their last electrons, which only the basis holds in. CCSD(T) is a composite estimate of its basis limit in a vacuum, with ωB97M-V's solvation energy added: Hartree–Fock in quadruple zeta, MP2's correlation extrapolated from triple and quadruple zeta (both by PySCF), and Psi4's DLPNO-CCSD(T) less its local MP2 in triple zeta, with its normal cut-offs, but for a tight one on pairs and looser ones on triples. The bases are jun-cc-pV(n+d)Z for H, B to F and Al to Cl, cc-pwCVnZ for the d block, and aug-cc-pwCVnZ less its highest diffuse shell for the heavier p block, with core potentials from Cu on. The d block's outer cores and the heavier p block's d shells are correlated, and other cores are frozen. On 14 small reactions of ours, the local approximation was 0.014 eV (0.6% of their mean size) from canonical CCSD(T) on average, and at most 0.04 eV (3%), and bound every complex a little too weakly.", "water": "With outer waters, a water molecule's chemical potential is the step from (H₂O)₁₂ to (H₂O)₁₃, by the means of about 16 searches of each. Without them, it's that of one molecule in the continuum, at 55.34 mol/L.", "properties": "Charges, spins and Wiberg's bond orders are of ωB97M-V's orbitals in SMD, in intrinsic atomic orbitals that are built on the free atoms' Hartree–Fock orbitals. The frontier levels are that calculation's too, where the lowest empty one is often a diffuse state, and the dipole is about the centre of mass.", "tests": "Of 464 species that were searched again with twice the starts, 13 came out over 14 kJ/mol lower with outer waters, which is 2.5 powers of ten in a constant, and 13 as much higher. The largest fall was 25 kJ/mol. Of 925 searches of outer waters on ions that had several, 1 ended over 25 kJ/mol above their middle one, or the lower of two. Such a stray is left out, but wouldn't be noticed in a complex with a ligand, which nearly always has only one. In 189 reactions with no outer waters, ωB97M-V/def2-QZVPPD was 2.9 kJ/mol from the main method on average (4.2% of their free energies' mean size). In 189 reactions with no outer waters, ωB97M-V by Psi4 was 0.9 kJ/mol from the main method on average (1.3% of their free energies' mean size).", "runs": "The runs below include those on rival forms, whose warnings needn't apply to the forms that are used."}, "results": [{"model": "with 12 outer waters", "equation": "[Co(NH₃)₃(H₂O)₃]³⁺ + NH₃ ⇌ [Co(NH₃)₄(H₂O)₂]³⁺ + H₂O", "known_error": "Against 553 binding constants that were measured, or follow from measured constants, ωB97M-V's values with 12 outer waters were 2.5 powers of ten off on average (50% of their mean size), with a mean error of +1.8. The other methods' average misses were: PBE0-D3(BJ) 3.3, r²SCAN-D4 2.9, CCSD(T) 2.5 (on 131). Between like-charged cases that differ only in the ion or the ligand, the 2741 changes were off by 67% of their measured mean size, and 92% of the 1754 of a power of ten or more had the right sign. Within one oxidation state, the 2708 changes were off by 67% of their measured mean size, and 92% of the 1736 of a power of ten or more had the right sign. The check of ωB97M-V, whose marks were 2 powers of ten, 50% and 85%, was missed. For the 270 with a ligand that we class, like this one, as binding by one donor, the mean error was +0.3, with a standard deviation of 1.9. For the 2 with this ion, the mean error was +4.0. For the 23 with this ligand, the mean error was +1.3, with a standard deviation of 1.1. Too few have this case's charges to give an error for those.", "scatter": "Independent searches of one solute's outer waters scatter by about 6 kJ/mol, which here is a standard deviation of about 1.5 in the value.", "log₁₀ K of binding": {"ωB97M-V": 7.2, "PBE0-D3(BJ)": 7.5, "r²SCAN-D4": 6.8, "CCSD(T)": 7.2}, "agreement": "The 4 methods agree in sign, and span 0.7, or 10% of ωB97M-V's value. They share the structures and the model of the water, whose errors aren't in that spread."}, {"model": "with no outer waters", "equation": "[Co(NH₃)₃(H₂O)₃]³⁺ + NH₃ ⇌ [Co(NH₃)₄(H₂O)₂]³⁺ + H₂O", "known_error": "Against 553 binding constants that were measured, or follow from measured constants, ωB97M-V's values with no outer waters were 9.3 powers of ten off on average (185% of their mean size), with a mean error of +9.3. The other methods' average misses were: PBE0-D3(BJ) 10.0, r²SCAN-D4 10.1, LC-ωPBE-D3(BJ) 10.4, CCSD(T) 9.1 (on 188). Between like-charged cases that differ only in the ion or the ligand, the 2741 changes were off by 121% of their measured mean size, and 93% of the 1754 of a power of ten or more had the right sign. Within one oxidation state, the 2708 changes were off by 120% of their measured mean size, and 93% of the 1736 of a power of ten or more had the right sign. The check of ωB97M-V, whose marks were 2 powers of ten, 50% and 85%, was missed. For the 270 with a ligand that we class, like this one, as binding by one donor, the mean error was +6.9, with a standard deviation of 5.1. For the 2 with this ion, the mean error was +27.5. For the 23 with this ligand, the mean error was +3.0, with a standard deviation of 1.5. Too few have this case's charges to give an error for those.", "log₁₀ K of binding": {"ωB97M-V": 8.7, "PBE0-D3(BJ)": 9.6, "r²SCAN-D4": 9.1, "LC-ωPBE-D3(BJ)": 10.0, "CCSD(T)": 8.7}, "agreement": "The 5 methods agree in sign, and span 1.3, or 15% of ωB97M-V's value. They share the structures and the model of the water, whose errors aren't in that spread.", "in_another_continuum": {"ωB97M-V in C-PCM": 10.0}}], "free_energy's_parts_kJ_per_mol": {"ωB97M-V energy in a vacuum": -83.7, "ωB97M-V SMD solvation": 21.5, "B3LYP-D4 nuclear motion, with spin and symmetry": 12.8, "total with no outer waters": -49.5, "ωB97M-V change to the model with outer waters": 8.4, "total with 12 outer waters": -41.0}, "species": [{"species": "[Co(NH₃)₃(H₂O)₃]³⁺", "spin": "singlet", "spins_tried": ["singlet", "quintet"], "coordination_number": 6, "shape": "octahedral", "opposite_each_other": ["H₂O and NH₃", "H₂O and NH₃", "H₂O and NH₃"], "bonds_to_the_centre": [{"donor": "NH₃", "B3LYP-D4_lengths_Å": [1.924, 1.925, 1.926], "ωB97M-V_bond_orders": [0.5, 0.5, 0.5]}, {"donor": "H₂O", "B3LYP-D4_lengths_Å": [1.973, 1.974, 1.975], "ωB97M-V_bond_orders": [0.27, 0.27, 0.27]}], "ωB97M-V_charges_e": {"Co": 1.39, "NH₃, on average": 0.35, "H₂O, on average": 0.19}, "most_positive_proton": {"on": "O", "ωB97M-V_charge_e": 0.451, "B3LYP-D4_bond_length_Å": 0.974}, "ωB97M-V_levels_eV": {"highest filled": -12.778, "lowest empty": -0.597}, "ωB97M-V_dipole_D": 1.31, "ωB97M-V_SMD_solvation_energy_kJ_per_mol": -1941.8, "CCSD_T1_diagnostic": 0.0281, "B3LYP-D4_zero_point_energy_kJ_per_mol": 522.8, "symmetry_number": 3, "searched": {"relaxations by the learned potential": 1056, "constitutions ranked by DFT": 27, "forms that DFT began to relax": 37}, "other_forms": [{"form": "[Co(NH₃)₃(H₂O)₃]³⁺", "spin": "singlet", "shape": "octahedral", "donors": {"NH₃": 3, "H₂O": 3}, "free_energy_above_it_with_no_outer_waters_kJ_per_mol": {"ωB97M-V": 5.9, "PBE0-D3(BJ)": 5.8, "r²SCAN-D4": 5.4, "LC-ωPBE-D3(BJ)": 6.0}}], "its_clusters_with_outer_waters": [{"hydrogen_bonds_given_to_the_outer_waters": 10, "hydrogen_bonds_taken_from_them": 1, "ωB97M-V_charge_on_them_e": 0.64, "B3LYP-D4_bonds_to_the_centre_Å": {"NH₃": [1.934, 1.935, 1.94], "H₂O": [1.958, 1.961, 1.972]}, "ωB97M-V_chemical_potential_less_that_with_no_outer_waters_kJ_per_mol": -47.4}]}, {"species": "NH₃", "spin": "singlet", "most_positive_proton": {"on": "N", "ωB97M-V_charge_e": 0.304, "B3LYP-D4_bond_length_Å": 1.023}, "ωB97M-V_most_negative_donor's_charge_e": -0.91, "ωB97M-V_levels_eV": {"highest filled": -10.225, "lowest empty": 1.528}, "ωB97M-V_dipole_D": 2.06, "ωB97M-V_SMD_solvation_energy_kJ_per_mol": -13.8, "CCSD_T1_diagnostic": 0.0081, "B3LYP-D4_zero_point_energy_kJ_per_mol": 88.7, "symmetry_number": 3, "searched": {"relaxations by the learned potential": 88, "constitutions ranked by DFT": 1, "forms that DFT began to relax": 1}, "its_clusters_with_outer_waters": [{"hydrogen_bonds_given_to_the_outer_waters": 0, "hydrogen_bonds_taken_from_them": 1, "ωB97M-V_charge_on_them_e": -0.11, "ωB97M-V_chemical_potential_less_that_with_no_outer_waters_kJ_per_mol": 13.4}, {"hydrogen_bonds_given_to_the_outer_waters": 0, "hydrogen_bonds_taken_from_them": 1, "ωB97M-V_charge_on_them_e": -0.12, "ωB97M-V_chemical_potential_less_that_with_no_outer_waters_kJ_per_mol": 7.4}, {"hydrogen_bonds_given_to_the_outer_waters": 1, "hydrogen_bonds_taken_from_them": 1, "ωB97M-V_charge_on_them_e": -0.1, "ωB97M-V_chemical_potential_less_that_with_no_outer_waters_kJ_per_mol": 12.0}]}, {"species": "[Co(NH₃)₄(H₂O)₂]³⁺", "spin": "singlet", "spins_tried": ["singlet", "quintet"], "coordination_number": 6, "shape": "octahedral", "opposite_each_other": ["H₂O and NH₃", "H₂O and NH₃", "NH₃ and NH₃"], "bonds_to_the_centre": [{"donor": "NH₃", "B3LYP-D4_lengths_Å": [1.931, 1.932, 1.962, 1.965], "ωB97M-V_bond_orders": [0.49, 0.49, 0.41, 0.41]}, {"donor": "H₂O", "B3LYP-D4_lengths_Å": [1.981, 1.981], "ωB97M-V_bond_orders": [0.27, 0.27]}], "ωB97M-V_charges_e": {"Co": 1.36, "NH₃, on average": 0.32, "H₂O, on average": 0.19}, "most_positive_proton": {"on": "O", "ωB97M-V_charge_e": 0.45, "B3LYP-D4_bond_length_Å": 0.973}, "ωB97M-V_levels_eV": {"highest filled": -12.53, "lowest empty": -0.466}, "ωB97M-V_dipole_D": 3.52, "ωB97M-V_SMD_solvation_energy_kJ_per_mol": -1903.4, "CCSD_T1_diagnostic": 0.0272, "B3LYP-D4_zero_point_energy_kJ_per_mol": 558.8, "symmetry_number": 2, "searched": {"relaxations by the learned potential": 1320, "constitutions ranked by DFT": 27, "forms that DFT began to relax": 37}, "B3LYP-D4_harmonic_wavenumbers_cm⁻¹": "68 86 102 112 140 152 206 226 233 253 290 290 302 306 321 388 409 467 492 507 512 545 603 729 739 778 793 813 815 838 846 850 864 1311 1330 1335 1363 1578 1580 1582 1584 1590 1593 1594 1596 1611 1643 3430 3431 3434 3438 3533 3534 3538 3538 3540 3542 3543 3544 3715 3721 3786 3790", "B3LYP-D4_atoms_Å": "Co 0.000 0.000 0.000; N 0.250 -1.844 0.631; H 0.350 -2.498 -0.152; H -0.553 -2.163 1.184; H 1.075 -1.967 1.228; N -0.289 1.829 -0.648; H 0.319 2.530 -0.213; H -0.119 1.864 -1.658; H -1.255 2.138 -0.495; N -0.007 0.594 1.838; H -0.886 0.324 2.293; H 0.081 1.611 1.933; H 0.754 0.179 2.386; N 1.907 0.287 -0.126; H 2.206 1.142 0.355; H 2.182 0.387 -1.110; H 2.464 -0.480 0.263; O -1.964 -0.250 -0.036; O -0.023 -0.574 -1.896; H -2.318 -1.139 0.141; H -0.913 -0.836 -2.191; H 0.571 -1.296 -2.166; H -2.514 0.359 0.487", "its_clusters_with_outer_waters": [{"hydrogen_bonds_given_to_the_outer_waters": 9, "hydrogen_bonds_taken_from_them": 0, "ωB97M-V_charge_on_them_e": 0.55, "B3LYP-D4_bonds_to_the_centre_Å": {"NH₃": [1.939, 1.939, 1.965, 1.974], "H₂O": [1.96, 1.967]}, "ωB97M-V_chemical_potential_less_that_with_no_outer_waters_kJ_per_mol": -37.0}], "the_first_cluster's_B3LYP-D4_atoms_Å": "Co 0.000 0.000 0.000; N 0.744 -1.724 0.611; H 1.676 -1.916 0.236; H 0.146 -2.499 0.312; H 0.820 -1.784 1.629; N -0.765 1.689 -0.649; H -0.261 2.506 -0.283; H -0.692 1.718 -1.670; H -1.759 1.792 -0.423; N 0.226 0.742 1.778; H -0.540 0.405 2.367; H 0.197 1.764 1.796; H 1.118 0.459 2.215; N 1.741 0.664 -0.535; H 1.837 1.660 -0.287; H 1.824 0.591 -1.553; H 2.544 0.162 -0.128; O -1.766 -0.646 0.578; O -0.223 -0.703 -1.816; H -1.982 -1.579 0.281; H -1.161 -0.918 -2.068; H 0.330 -1.509 -2.032; H -2.511 -0.102 0.209; O 1.474 3.440 0.500; H 2.066 3.291 1.280; H 1.825 4.227 0.058; O 2.886 0.064 2.777; H 3.162 -0.404 3.579; H 3.379 -0.352 2.029; O 1.619 -3.440 -4.995; H 0.981 -4.094 -5.324; H 1.517 -2.681 -5.591; O -4.392 -4.438 1.015; H -5.253 -4.441 0.566; H -4.581 -4.075 1.895; O 4.101 -0.821 0.519; H 4.005 -1.675 0.035; H 5.002 -0.512 0.341; O -3.658 0.720 -0.759; H -4.573 0.636 -0.453; H -3.557 0.065 -1.488; O -2.791 -1.306 -2.397; H -2.831 -2.063 -1.757; H -3.033 -1.660 -3.265; O 1.234 -2.847 -2.349; H 2.111 -2.922 -1.907; H 1.379 -3.049 -3.306; O -2.467 -3.025 -0.353; H -3.158 -3.530 0.137; H -1.734 -3.658 -0.567; O 3.111 2.811 2.608; H 2.855 3.189 3.463; H 3.058 1.832 2.732; O -0.412 -4.629 -1.082; H 0.100 -5.013 -0.354; H 0.216 -4.025 -1.551; O 3.618 -3.123 -0.931; H 4.362 -3.325 -1.521; H 3.533 -3.909 -0.365"}], "run_times": ["a search by a learned potential (OrbMol-v2, with a cheap continuum), with single points by B3LYP-D4 in C-PCM water in PySCF, 5 runs (3 to 25 atoms): 18 to 383 s each on 8 vCPUs (AMD EPYC, Intel Xeon).", "relaxation of the likeliest forms by B3LYP-D4 in C-PCM water, in PySCF, 10 runs (22 to 26 atoms): 445 to 2,624 s each on 8 vCPUs (AMD EPYC, Intel Xeon).", "a search by a learned potential (OrbMol-v2, with a cheap continuum), with single points and forces by B3LYP-D4 in C-PCM water in PySCF, 2 runs (22 to 25 atoms): 245 to 508 s each on 8 vCPUs (AMD EPYC).", "a search by a learned potential (OrbMol-v2, with a cheap continuum and a closed-shell stand-in for the centre), with single points and forces by B3LYP-D4 in C-PCM water in PySCF (22 atoms): 436 s on 8 vCPUs (AMD EPYC).", "relaxation of the likeliest forms by B3LYP-D4 in C-PCM water, in PySCF, 2 runs (3 to 4 atoms): 17 to 23 s each on 4 vCPUs (AMD EPYC).", "vibrations by B3LYP-D4 in C-PCM water, in PySCF, 2 runs (3 to 4 atoms): 5 to 7 s each on 4 vCPUs (AMD EPYC).", "def2-TZVPD single points in PySCF, in four functionals in SMD water, and in ωB97M-V also in C-PCM and a vacuum, 15 runs (3 to 23 atoms): 11 to 805 s each on 4 vCPUs (AMD EPYC, Intel Xeon).", "vibrations by B3LYP-D4 in C-PCM water, in PySCF, 3 runs (22 to 23 atoms): 427 to 493 s each on 16 vCPUs (AMD EPYC).", "a search of outer waters by a learned potential (OrbMol-v2, with a cheap continuum), 6 runs (40 to 59 atoms): 514 to 1,127 s each on 32 vCPUs (AMD EPYC).", "relaxation with outer waters by B3LYP-D4 in C-PCM water, in PySCF, 6 runs (40 to 59 atoms): 252 to 1,938 s each on 16 vCPUs (AMD EPYC, Intel Xeon).", "def2-TZVPD single points in PySCF, in three functionals in SMD water, 3 runs (58 to 59 atoms): 1,265 to 1,597 s each on 16 vCPUs (AMD EPYC).", "vibrations with outer waters by B3LYP-D4 in C-PCM water, in PySCF, 7 runs (40 to 59 atoms): 763 to 3,018 s each on 32 vCPUs (AMD EPYC).", "def2-TZVPD single points in PySCF, in three functionals in SMD water, 3 runs (40 atoms): 663 to 699 s each on 8 vCPUs (AMD EPYC).", "a search by a learned potential (OrbMol-v2, with a cheap continuum), with single points by B3LYP-D4 in C-PCM water in PySCF, 3 runs (23 to 26 atoms): 178 to 286 s each on 16 vCPUs (AMD EPYC, Intel Xeon).", "a search by a learned potential (OrbMol-v2, with a cheap continuum), with single points and forces by B3LYP-D4 in C-PCM water in PySCF, 2 runs (23 to 26 atoms): 157 to 366 s each on 16 vCPUs (Intel Xeon).", "a search by a learned potential (OrbMol-v2, with a cheap continuum and a closed-shell stand-in for the centre), with single points and forces by B3LYP-D4 in C-PCM water in PySCF (23 atoms): 269 s on 16 vCPUs (Intel Xeon)."]}